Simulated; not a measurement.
{"formula": "Y2ScAuO", "space_group": "P4/mmm", "property": "magnetic moments under pressure", "method": {"name": "r²SCAN, from cells of slightly less and more volume with the shape and atoms relaxed, at 0 K", "program": "dft", "known_error": "In our tests of r²SCAN on three strongly magnetic metals, the net moment's fall with pressure was within 12% of the measured one in two of them, but three times too small in YFe₂, and in 29 crystals whose d ln m/d ln V was 1 or more, another meta-GGA found no magnetic order in half, and typically differed by a factor of two in the rest."}, "notes": ["The values leave out spin–orbit coupling."], "caution": "The crystal's structure or ground state is in some doubt; see the notes after the results.", "values": {"log_moment_slope_with_log_volume": 9.24, "hydrostatic_bulk_modulus_GPa": 105}, "structure": {"cell": {"a": 4.719, "c": 4.343}, "sites": [["Y", "2e", 0, 0.5, 0.5], ["Sc", "1a", 0, 0, 0], ["Au", "1c", 0.5, 0.5, 0], ["O", "1b", 0, 0, 0.5]], "relaxed_in": "r²SCAN", "starting_structure": "a calculated one from the Alexandria database"}, "ground_state": {"method": "r²SCAN", "program": "dft", "energy_above_hull_meV_per_atom": 107, "magnetic_order": "ferromagnetic", "kind_of_order_is_decided_in_this_method": false}, "notes_on_the_results": {"notes": ["With 2% less and more volume (steps of 0.02 in ln V), and the shape and atoms relaxed, in the same magnetic order, the pressure changes by +2.18 and −2.00 GPa, which is a bulk modulus of 105 GPa. Each 1% of volume changes a by 0.37% and c by 0.26%.", "The integral of the spin density's size, which is 0.06 μB per atom, changes by −18.71% when squeezed and by +18.24% when stretched, so d ln m/d ln V is 9.24. The net moment changes by −0.052 and +0.049 μB per formula unit.", "The remaining notes are on the crystal's structure and ground state.", "DFT often gives a metal weak moments that the real one lacks, so this one's may not be real."]}, "run_times": {"this_property": ["r²SCAN relaxation in a fixed cell, 5 runs (5 atoms, 896 k-points, spin-polarised, 1 step): 7 to 28 s each on 16 vCPUs (Intel Xeon), summing to 77 s."]}}